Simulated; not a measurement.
{"material": "amorphous SiO₂/largely crystalline HfO₂ with an oxide layer of 50% Ca and 50% Na", "family": "dipole layers between amorphous silica and largely crystalline hafnia", "design": {"dopant": "Na", "codopant": "Ca", "share": 50}, "added_cations_1e14_per_cm2": {"Ca": 3.63, "Na": 3.63}, "method": "Learned potentials made this structure. NEP89 quenched the two films, and PET-MAD relaxed them, and then, with every mass set to 25 u, melted the middle of the stack at 5000 K, held it at 3200 K for 4.5 ps, cooled it to 1400 K in 9 ps and then to 100 K, and relaxed it. r²SCAN at 500 eV (PAW, Γ point, dipole correction) then relaxed it for up to 12 steps, towards 0.12 eV/Å. Atoms tagged 0 stayed where the potentials put them, and those tagged 2 moved as one body. The undoped stacks' and crystalline oxides' values were calculated beforehand in the DFT code, with the same PAW files. A threshold shift is the vacuum step of a blank, which is the same stack with a layer of HfO₂, less this stack's.", "check_against_measurements": "This method missed its check: for six elements, differences between mean shifts were 0.32 V off, where 0.25 was allowed and predicting no change gives 0.44. That supports a large change's direction, and not its size. The other quantities are unchecked. No measured shift was compared for Ca. No measured shift was compared for Na.", "limits": "There is no silicon channel, gate metal or fixed charge, and the layer was put at the interface by hand. The potentials have no explicit long-range electrostatics. PET-MAD's energies favour large dipoles more than r²SCAN's do, so it probably exaggerates differences between layers. The slab's free faces can set its gap. The melt's height is fixed by an assumed volume for each oxide, which the added thickness mostly repeats.", "note": "This is one small glass. Its step scatters from glass to glass by 0.6 to 1.2 V, depending on the layer, so only the mean of many is a prediction. A state's shares are as the DFT code divides it among the atoms, and another division would give other shares.", "zero_of_the_shifts": "The blank only adds HfO₂ to HfO₂, which should shift nothing, yet its vacuum step lies 0.26 ± 0.05 V from that of the stack with no layer, for an unknown cause. So the zero of these shifts is unsure by about that much, and those from the blank were mostly more negative than the measured ones.", "threshold_shift_of_all_cells_V": {"mean": -1.185, "standard_error": 0.087, "cells": 128, "mean_from_the_stack_with_no_layer": -0.92}, "r2SCAN": {"vacuum_step_hafnia_less_silica_eV": -0.056, "slab_gap_eV": 4.151, "highest_filled_state_shares": {"O": 0.94, "Si": 0.0, "Hf": 0.04, "Ca": 0.01, "Na": 0.01}, "lowest_empty_state_shares": {"O": 0.67, "Si": 0.24, "Hf": 0.01, "Ca": 0.03, "Na": 0.04}, "threshold_shift_V": -1.34, "largest_force_left_eV_per_angstrom": 0.114, "dopants": {"Ca": {"effective_coordination_number": 4.19, "oxygen_bond_angstrom": 2.296, "share_of_its_oxygens_on_Si": 0.65, "share_of_its_oxygens_on_Hf": 0.47}, "Na": {"effective_coordination_number": 4.08, "oxygen_bond_angstrom": 2.339, "share_of_its_oxygens_on_Si": 0.58, "share_of_its_oxygens_on_Hf": 0.53}}, "Si_O_Si_bridges": 42, "oxygens_on_one_Si": 12, "O_O_bonds": 0}, "structure_from_the_learned_potentials": {"cell_angstrom": [10.5, 10.5, 28.0], "elements": "O O Si O Si O O O O O Si Si O O O O O O O Si O O Si O O O O O Si O O O O Si O Si O Si O O Si O O O Si O O O Si O Si Si Si Si Si O O O O O O O O O Si Si Si Si O Si O Si O O O Hf O O O O O O O Hf Hf O O O O O Hf Hf O O O O O O Hf Hf O O Hf O Hf O O Hf Hf O Hf Hf O O Hf O Hf O O Hf O O O O O O Hf O Hf O O Hf O O O Hf O Hf Hf O O Hf Hf O O Ca Na Na O O O Na O O Ca Na Ca Ca", "tags": "11101100100001111100010011001010101110101001101101000000001100000111111121221212111222211121221111211111122112211222122221212222112211121122211211111111111111", "positions_angstrom": [[4.169, 2.951, 10.87], [10.218, 4.725, 9.334], [1.956, 0.63, 9.293], [2.556, 7.418, 8.508], [4.652, 1.415, 10.559], [9.165, 2.845, 16.891], [2.048, 0.667, 7.681], [3.734, 3.728, 5.747], [1.48, 9.578, 9.665], [0.396, 8.59, 7.463], [4.088, 7.032, 8.158], [5.14, 9.681, 6.628], [4.251, 5.845, 7.07], [2.121, 3.541, 12.283], [6.32, 9.05, 10.052], [8.057, 4.2, 12.082], [0.233, 7.351, 9.749], [0.184, 5.536, 11.792], [7.866, 5.01, 7.358], [4.957, 4.532, 6.432], [5.914, 10.472, 7.83], [8.21, 0.026, 9.158], [1.022, 4.642, 8.321], [4.654, 8.32, 7.368], [6.112, 1.562, 9.889], [6.593, 9.113, 12.795], [7.579, 8.41, 7.659], [7.849, 2.363, 8.098], [8.855, 4.111, 15.83], [9.134, 9.117, 5.586], [7.358, 3.812, 15.164], [1.551, 3.405, 7.409], [7.034, 4.31, 9.715], [1.189, 8.236, 8.811], [4.856, 0.212, 11.703], [10.116, 6.027, 10.431], [4.512, 8.022, 11.617], [7.139, 3.821, 8.178], [3.689, 5.454, 11.495], [9.204, 5.132, 5.215], [2.924, 4.075, 11.009], [6.347, 9.361, 5.553], [3.873, 10.435, 5.955], [2.199, 4.515, 9.567], [5.628, 9.247, 11.536], [7.524, 7.031, 5.472], [6.18, 5.952, 11.664], [0.986, 1.577, 10.107], [2.306, 0.413, 6.097], [3.542, 0.764, 9.622], [7.704, 5.474, 5.81], [7.001, 9.549, 8.653], [0.225, 5.644, 5.603], [2.143, 3.384, 5.867], [7.676, 8.526, 6.033], [5.615, 3.677, 7.648], [6.231, 4.824, 5.403], [2.024, 1.841, 5.364], [4.929, 6.592, 9.443], [8.49, 2.02, 10.79], [0.423, 7.21, 5.147], [0.58, 5.734, 7.197], [1.295, 9.807, 5.432], [1.266, 4.502, 5.038], [0.193, 8.676, 5.872], [4.776, 6.537, 11.045], [7.454, 5.213, 10.972], [7.666, 1.522, 9.486], [8.502, 6.375, 10.593], [7.953, 2.568, 12.305], [4.87, 4.661, 14.844], [5.71, 3.496, 15.508], [9.264, 6.872, 21.127], [2.275, 8.07, 17.533], [7.515, 9.624, 22.901], [5.767, 8.336, 22.521], [4.041, 0.35, 19.243], [2.269, 4.352, 20.937], [9.42, 7.892, 17.676], [4.019, 1.942, 22.96], [7.587, 5.531, 19.308], [7.623, 0.95, 15.425], [0.459, 2.891, 18.832], [9.271, 3.093, 22.525], [0.516, 0.508, 21.426], [5.772, 4.344, 20.94], [0.52, 1.942, 22.954], [9.616, 9.723, 13.542], [0.555, 10.438, 19.165], [7.569, 2.984, 18.951], [9.265, 8.336, 22.519], [9.147, 9.429, 18.796], [4.012, 9.626, 22.895], [7.516, 7.184, 22.948], [2.428, 0.375, 17.3], [4.074, 8.281, 19.318], [4.003, 5.521, 19.351], [8.776, 5.251, 17.046], [7.516, 5.753, 21.421], [7.542, 1.487, 17.487], [7.35, 8.328, 18.926], [4.067, 3.059, 18.88], [5.69, 9.444, 18.751], [9.335, 0.317, 17.268], [2.446, 9.516, 18.824], [4.014, 7.186, 22.947], [4.016, 4.381, 22.893], [2.241, 4.212, 18.693], [0.673, 1.457, 17.41], [0.512, 9.627, 22.892], [4.015, 5.755, 21.421], [7.518, 6.969, 17.365], [10.127, 4.38, 14.93], [7.52, 1.94, 22.962], [4.017, 0.508, 21.433], [0.518, 4.383, 22.888], [3.935, 6.886, 17.827], [5.77, 9.594, 20.942], [2.267, 6.874, 21.123], [5.771, 3.09, 22.528], [2.269, 1.622, 21.139], [9.272, 2.122, 13.134], [5.766, 6.868, 21.131], [7.59, 7.319, 15.45], [2.264, 9.598, 20.937], [9.269, 4.347, 20.938], [2.269, 3.094, 22.523], [5.77, 1.619, 21.146], [4.048, 1.692, 17.428], [2.277, 2.852, 17.025], [9.267, 1.622, 21.141], [7.518, 0.505, 21.434], [0.481, 5.407, 19.234], [7.534, 0.298, 19.204], [5.737, 0.457, 17.324], [2.265, 8.338, 22.516], [2.568, 5.455, 17.189], [5.861, 4.29, 18.835], [0.516, 5.757, 21.415], [7.521, 4.38, 22.896], [9.26, 9.597, 20.94], [9.278, 4.193, 18.833], [9.431, 0.776, 14.646], [0.517, 7.187, 22.943], [5.906, 3.069, 17.113], [0.118, 3.263, 11.423], [0.584, 6.628, 17.091], [10.135, 10.377, 11.182], [0.624, 1.492, 15.377], [5.757, 5.719, 17.428], [5.422, 8.178, 17.123], [5.504, 6.752, 14.975], [4.761, 2.116, 15.26], [6.533, 2.108, 12.76], [5.877, 0.478, 14.161], [5.122, 3.91, 12.787], [1.735, 3.583, 14.832], [8.418, 7.89, 13.556]]}, "structure_after_r2SCAN": {"cell_angstrom": [10.5, 10.5, 28.0], "elements": "O O Si O Si O O O O O Si Si O O O O O O O Si O O Si O O O O O Si O O O O Si O Si O Si O O Si O O O Si O O O Si O Si Si Si Si Si O O O O O O O O O Si Si Si Si O Si O Si O O O Hf O O O O O O O Hf Hf O O O O O Hf Hf O O O O O O Hf Hf O O Hf O Hf O O Hf Hf O Hf Hf O O Hf O Hf O O Hf O O O O O O Hf O Hf O O Hf O O O Hf O Hf Hf O O Hf Hf O O Ca Na Na O O O Na O O Ca Na Ca Ca", "tags": "11101100100001111100010011001010101110101001101101000000001100000111111121221212111222211121221111211111122112211222122221212222112211121122211211111111111111", "positions_angstrom": [[4.212, 2.9, 10.742], [10.24, 4.721, 9.351], [2.011, 0.626, 9.297], [2.556, 7.418, 8.508], [4.708, 1.347, 10.523], [9.591, 2.874, 16.521], [2.048, 0.667, 7.681], [3.734, 3.728, 5.747], [1.474, 9.589, 9.652], [0.396, 8.59, 7.463], [4.088, 7.032, 8.158], [5.14, 9.681, 6.628], [4.251, 5.845, 7.07], [2.258, 3.555, 12.22], [6.338, 9.022, 10.033], [8.204, 4.159, 12.008], [0.208, 7.367, 9.712], [0.246, 5.662, 11.784], [7.866, 5.01, 7.358], [4.957, 4.532, 6.432], [5.914, 10.472, 7.83], [8.236, 0.007, 9.112], [1.022, 4.642, 8.321], [4.654, 8.32, 7.368], [6.17, 1.516, 9.877], [6.756, 9.077, 12.728], [7.579, 8.41, 7.659], [7.849, 2.363, 8.098], [9.277, 4.134, 15.461], [9.134, 9.117, 5.586], [7.763, 3.875, 14.828], [1.551, 3.405, 7.409], [7.037, 4.306, 9.709], [1.189, 8.236, 8.811], [4.923, 0.178, 11.694], [10.137, 6.045, 10.41], [4.606, 7.987, 11.66], [7.139, 3.821, 8.178], [3.767, 5.422, 11.42], [9.204, 5.132, 5.215], [3.01, 4.058, 10.909], [6.347, 9.361, 5.553], [3.873, 10.435, 5.955], [2.234, 4.554, 9.518], [5.71, 9.222, 11.541], [7.524, 7.031, 5.472], [6.242, 5.908, 11.652], [1.128, 1.646, 10.12], [2.306, 0.413, 6.097], [3.612, 0.654, 9.593], [7.704, 5.474, 5.81], [7.001, 9.549, 8.653], [0.225, 5.644, 5.603], [2.143, 3.384, 5.867], [7.676, 8.526, 6.033], [5.615, 3.677, 7.648], [6.231, 4.824, 5.403], [2.024, 1.841, 5.364], [4.963, 6.619, 9.429], [8.589, 2.003, 10.724], [0.423, 7.21, 5.147], [0.58, 5.734, 7.197], [1.295, 9.807, 5.432], [1.266, 4.502, 5.038], [0.193, 8.676, 5.872], [4.854, 6.523, 11.035], [7.514, 5.177, 10.965], [7.721, 1.503, 9.47], [8.524, 6.37, 10.574], [8.094, 2.518, 12.262], [5.284, 4.766, 14.573], [6.13, 3.588, 15.204], [9.74, 6.93, 20.738], [2.726, 8.123, 17.147], [7.99, 9.683, 22.512], [6.243, 8.394, 22.132], [4.499, 0.405, 18.863], [2.744, 4.41, 20.548], [9.902, 7.941, 17.314], [4.494, 2.0, 22.57], [8.067, 5.61, 18.915], [7.976, 1.033, 15.14], [0.887, 2.938, 18.476], [9.746, 3.152, 22.136], [0.992, 0.566, 21.037], [6.248, 4.402, 20.551], [0.996, 2.0, 22.565], [9.933, 9.7, 13.346], [1.012, 10.495, 18.759], [8.033, 3.059, 18.616], [9.741, 8.395, 22.13], [9.609, 9.479, 18.408], [4.487, 9.684, 22.506], [7.991, 7.243, 22.558], [2.899, 0.416, 16.913], [4.543, 8.326, 18.913], [4.455, 5.595, 18.95], [9.249, 5.286, 16.66], [7.992, 5.811, 21.032], [7.962, 1.573, 17.156], [7.801, 8.4, 18.503], [4.535, 3.142, 18.526], [6.137, 9.493, 18.349], [9.791, 0.333, 16.823], [2.908, 9.559, 18.437], [4.489, 7.245, 22.558], [4.492, 4.44, 22.504], [2.692, 4.29, 18.332], [1.14, 1.496, 17.065], [0.987, 9.686, 22.502], [4.49, 5.813, 21.032], [8.001, 7.0, 16.993], [10.514, 4.374, 14.511], [7.996, 1.998, 22.573], [4.492, 0.566, 21.044], [0.994, 4.441, 22.499], [4.391, 6.943, 17.413], [6.246, 9.653, 20.553], [2.742, 6.933, 20.734], [6.246, 3.148, 22.138], [2.745, 1.68, 20.75], [9.45, 2.059, 13.011], [6.242, 6.927, 20.742], [8.06, 7.316, 15.086], [2.739, 9.656, 20.548], [9.744, 4.405, 20.548], [2.745, 3.152, 22.134], [6.245, 1.677, 20.756], [4.48, 1.771, 17.099], [2.701, 2.892, 16.728], [9.742, 1.681, 20.752], [7.993, 0.564, 21.045], [0.952, 5.473, 18.838], [8.004, 0.356, 18.813], [6.159, 0.513, 16.929], [2.741, 8.397, 22.127], [3.022, 5.488, 16.787], [6.328, 4.372, 18.473], [0.991, 5.815, 21.026], [7.996, 4.439, 22.506], [9.736, 9.656, 20.551], [9.746, 4.248, 18.463], [9.817, 0.706, 14.521], [0.992, 7.245, 22.554], [6.383, 3.127, 16.787], [0.209, 3.359, 11.539], [1.057, 6.692, 16.692], [10.286, 10.532, 11.208], [1.052, 1.548, 15.04], [6.234, 5.784, 17.055], [5.84, 8.262, 16.686], [5.963, 6.872, 14.556], [5.095, 2.248, 15.004], [6.665, 2.062, 12.682], [6.148, 0.404, 14.188], [5.177, 3.767, 12.643], [2.147, 3.667, 14.61], [8.806, 7.846, 13.187]]}, "run_times": ["melt and quench of 2 cells with the learned potential PET-MAD, 64 runs (158 atoms): 2,185 to 5,118 s each on 4 vCPUs (AMD EPYC, Intel Xeon).", "r²SCAN relaxation, 128 runs (158 atoms): 114 to 1,376 s each on 16 vCPUs (AMD EPYC, Intel Xeon).", "HSE06 single point, 4 runs (158 atoms): 381 to 628 s each on 16 vCPUs (AMD EPYC)."]}